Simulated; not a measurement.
{"formula": "La5O2NS4", "space_group": "C2/m", "property": "point defect", "of": {"defect": "Zr on La's site", "site": ["La", "4i", 0.0778, 0, 0.5933]}, "method": {"name": "r²SCAN supercell at one k-point, searched from several starting structures in PBEsol, relaxed in VASP, given its energies by single points in our DFT code, corrected for its size, and set against HSE06's band edges", "program": "VASP 6.6.1 for the supercells' structures, with our DFT code for their energies, our DFT code for the band edges and the permittivity, and pydefect 0.10.1 for the correction", "known_error": "Twenty donors' levels were 0.15 eV from measured ones on average, but the seven deeper than 0.1 eV were 0.4 off and the worst 1.4; formation energies were 0.5 eV off for Schottky and Frenkel pairs, nearly all in halides, and a like calculation of neutral oxygen vacancies was 0.8 eV off. All those tests but the oxygen vacancies' had VASP's energies for the supercells, and not our DFT code's. The cells weren't relaxed again in our DFT code, which would usually change the energies only slightly."}, "notes": ["Charges from +1 to −1 were calculated, in a supercell of 72 atoms whose images lie 10.0 Å apart. There, at one mean-value k-point, away from Γ, VASP relaxed ten defect structures with PBEsol, and then, with r²SCAN, the best at each charge that the defect held. A relaxation stops, often at its first step in the second functional, once it is predicted to gain under 4 meV more in the first or 8 meV in the second, and that gain is counted. One that runs out of steps may have up to 50 meV left. The size correction (after Kumagai and Oba) uses a static permittivity of 19 to 21 by axis. Of three sites it is on the one that is lowest at a charge of +1, by 0.79 and 1.40 eV in PBEsol. Its other charges were started only there, and on another site its levels may differ. Of the five sites that La has, only three were calculated.", "The remaining notes are on the crystal's structure and ground state.", "The gap in r²SCAN is typically 20 to 30% too narrow, by our tests."], "caution": "Some of these results are doubtful; see the notes after them.", "values": {"host_band_gap_eV": 2.27, "stable_charges": null, "transition_levels": [{"charges": "+1/0", "above_valence_band_eV": null, "below_conduction_band_eV": null}], "formation_energy_with_fermi_level_at_valence_band_top_eV": {"+1": -0.97, "0": null}, "formation_energy_with_fermi_level_in_mid_gap_eV": null, "growth_for_these_energies": {"favours_the_defect": "most", "chemical_potentials_from_elements_at_0_K_eV": {"Zr": -2.11, "La": -1.95}, "in_equilibrium_with": ["solid ZrN from our own calculations", "solid La₂OS₂ from the Materials Project"]}, "unpaired_electrons": {"+1": 0, "0": 1}}, "structure": {"cell": {"a": 15.784, "b": 4.097, "c": 16.79, "beta": 101.04}, "sites": [["La", "4i", 0.0165, 0, 0.1673], ["La", "4i", 0.0778, 0, 0.5933], ["La", "4i", 0.2667, 0, 0.2064], ["La", "4i", 0.3592, 0, 0.5859], ["La", "4i", 0.3756, 0, 0.9755], ["O", "4i", 0.1379, 0, 0.0964], ["O", "4i", 0.4966, 0, 0.0857], ["N", "4i", 0.0728, 0, 0.4504], ["S", "4i", 0.1785, 0, 0.9005], ["S", "4i", 0.2869, 0, 0.4058], ["S", "4i", 0.3424, 0, 0.7567], ["S", "4i", 0.453, 0, 0.2836]], "relaxed_in": "r²SCAN", "starting_structure": "a calculated one from the Materials Project"}, "ground_state": {"method": "r²SCAN", "program": "our DFT code", "energy_above_hull_meV_per_atom": 3, "magnetic_order": "none"}, "notes_on_the_results": {"notes": ["Aligned by the mean electrostatic potential, HSE06's valence-band top lies 0.40 eV below r²SCAN's, and its conduction-band bottom 0.16 eV above r²SCAN's, whose gap is 1.71 eV with the supercell's settings. Unless it is said below, a deep level stays put while those edges move, so its depth changes by that edge's shift.", "The formation energies and levels are from single points in our DFT code with r²SCAN, at the same k-point, on the structures that VASP relaxed: the perfect cell's and the defect's at charges of +1, 0 and −1, and also as the trapped electron distorts it. The elements' energies are our DFT code's too, as the chemical potentials are. The structures, the spins, the orbitals that decide which states count and the relaxation that follows a capture are VASP's. So are r²SCAN's own gap and band edges above.", "At a charge of +1, it has 2 N at 2.05 Å and 4 S at 2.77 to 2.91 Å, where La had 2 N at 2.35 to 2.39 Å and 4 S at 2.96 to 3.01 Å. At a charge of −1, it has 2 N at 2.03 Å and 4 S at 2.92 to 2.98 Å, where La had 2 N at 2.35 to 2.39 Å and 4 S at 2.96 to 3.01 Å. At a charge of 0 the defect has the localised electron. 38% of its orbital is on one Zr. The Zr's 2 bonds to N, of 2.05 Å, shorten by 0.02 Å, and its 4 bonds to S, of 2.77 to 2.91 Å, lengthen by between 0.08 and 0.12 Å.", "These energies put the crystal 3 meV per atom above its competing phases of other formulas, which is within the functional's error, so it is taken as level with them, which narrows the chemical potentials' range or fixes them.", "The following capture's numbers are only for information, and aren't settled, since the energy of one of its two charges isn't. At a charge of 0 the defect can capture a hole from the valence-band top, which frees 1.76 eV. The atoms then move, by 1.7 amu^½ Å in mass-weighted distance, and give 0.35 eV to phonons, so the emission peaks at 1.41 eV. Of that relaxation, 0.16 eV is the correction for the cell's size, mostly for the ions' polarisation beyond it. The motion and its forces are only those within the cell. By the forces that set off that motion, the phonons' mean energy is 38 meV, and so the Huang–Rhys factor is 9.3. That makes the band 0.27 eV wide at half its height in the cold, and 0.34 eV at 300 K. The two states' parabolas cross 1.4 eV up, which is the classical barrier to capture without light. Any error in HSE06's gap passes into these energies.", "Where Zr has a partly filled d or f shell, its levels are less sure, since r²SCAN misplaces such a shell. Much of the conduction-band bottom lies on La, whose 4f levels r²SCAN misplaces, so the defect's levels are less sure than usual.", "At a charge of 0 the electron is loosely trapped. In our tests such ones came out up to 1.1 eV deeper than in HSE06, so that charge's energy and levels aren't settled. The energy at a charge of −1 turns on whether one of its orbitals shifts with a band edge from r²SCAN to HSE06, so neither that nor its levels are settled. That charge may be the lowest in mid-gap, so the energy there isn't settled. Whether a charge more negative than 0 is stable isn't known, since that turns on an energy that this method can't give.", "These numbers aren't settled, and are only for information. The charges that came out stable are +1, 0 and −1. With the Fermi level at the valence-band top, the formation energy came out at 0.79 eV at a charge of 0 and 3.02 eV at −1. A localised carrier's energy is from an orbital of the distorted cell without it, and moves with its band edge from r²SCAN to HSE06. Counted from the valence-band top, the runs put the level (+1/0) at 1.76 eV and the level (0/−1) at 2.23 eV. In mid-gap the formation energy came out at 0.17 eV.", "N₂ and O₂ are taken as no richer than at 1000 K and 1 bar, and all else is at 0 K. With the Fermi level less than 0.97 eV above the valence-band top its energy is below zero, so it would form until it had pushed the Fermi level back.", "Places off the site weren't searched at a charge of +1, and so small an ion may lie lower at one. Only the nearest neighbours are listed, so longer bonds may be left out."]}, "run_times": {"this_property": ["Our DFT code, r²SCAN single point, 6 runs: from 19 s (24 atoms, 24 k-points) to 6.8 min (72 atoms, 1 k-point, spin-polarised) on 4 vCPUs (Intel Xeon), summing to 18 min.", "Our DFT code, HSE06 single point with band energies (24 atoms, 24 k-points, bands at 3 k-points): 4.4 min on 32 vCPUs (Intel Xeon).", "Our DFT code, r²SCAN single point with band energies (24 atoms, 40 k-points, bands at 4 k-points): 13 s on 16 vCPUs (Intel Xeon).", "Our DFT code, r²SCAN single point with band energies (24 atoms, 40 k-points, bands at 13 k-points): 2.0 min on 4 vCPUs (Intel Xeon).", "Our DFT code, r²SCAN DFPT Γ-point phonons, permittivity and Born charges with their ground state (24 atoms, 40 k-points, 160-point k-mesh for the field's response in a reduced basis): 66 min on 16 vCPUs (AMD EPYC).", "pydefect, finite-size charge corrections, 17 runs: 1 to 5 s each on 4 vCPUs, summing to 42 s.", "Its runs, timed or not, include those on the perfect crystal, and any on an element, but not those behind its hull of competing phases."]}}